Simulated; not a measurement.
{"formula": "Cd2Si2As3P", "space_group": "C2", "property": "spontaneous polarisation and its reversal", "method": {"name": "r²SCAN, with a search for a non-polar structure from which the Berry phase could be followed, at 0 K", "program": "The DFT code, with our own scripts for that search", "known_error": "The error of these figures isn't known, since our tests against measurement counted no such run."}, "notes": ["Of six far references that were found, DFT was given only the one that a learned potential, PET-OMat, chose after relaxing each itself. No value here is the potential's.", "The search can miss a real ferroelectric, as in our tests it did NaNO₂, which reverses by turning its groups.", "The remaining notes are on the crystal's structure and ground state.", "The gap in r²SCAN is typically 20 to 30% too narrow, by our tests."], "caution": "Some of these results are doubtful; see the notes after them.", "structure": {"cell": {"a": 12.241, "b": 5.881, "c": 5.841, "beta": 117.92}, "sites": [["Cd", "4c", 0.1211, 0, 0.8625], ["Si", "4c", 0.1229, 0.5128, 0.378], ["As", "2a", 0, 0.3002, 0], ["As", "4c", 0.2496, 0.7607, 0.2888], ["P", "2b", 0, 0.7113, 0.5]], "relaxed_in": "r²SCAN", "starting_structure": "a calculated one from the Open Quantum Materials Database"}, "values": {"spontaneous_polarisation_μC_per_cm2": null, "switching_barrier_upper_bound_meV_per_atom": null, "polar_well_depth_upper_bound_meV_per_atom": null, "ideal_switching_field_upper_bound_MV_per_cm": null}, "ground_state": {"method": "r²SCAN", "program": "dft", "energy_above_hull_meV_per_atom": 3, "magnetic_order": "none"}, "notes_on_the_results": {"notes": ["This run failed a check, so its figures are only in these notes, as calculated, and aren't given as values. The non-polar structure that was found is so distant that, without a firm path to it, it says little of the polar well.", "No polarisation or barrier is given. The reference is a non-polar structure halfway to the reversed crystal, but it has no gap, or one under 0.15 eV, in r²SCAN (whose gaps are usually too narrow). Each atom is taken straight to a nearby place of its kind in the reversed copy, so routes on which a group turns far, and most on which layers slide, aren't tried.", "Relaxed with its symmetry held, the reference has space group Immm, and came out 692 meV per atom above the crystal.", "With its own axes and origin, it has a = 4.685 Å, b = 5.042 Å and c = 13.59 Å, with Cd at 4i (0, 0, 0.3764), Si at 4i (0, 0, 0.0918), As at 2b (0, 0.5, 0.5), As at 4j (0.5, 0, 0.2003) and P at 2d (0.5, 0, 0.5).", "The reference lies so high that it says little of how firmly the crystal is polar, and no depth is given for the polar well.", "The search found only far references, which take a large shear, or a shift of over 1.2 Å for some atom or 0.56 Å as a root mean square. A real crystal may well not switch by so long a route."]}, "run_times": {"this_property": ["The learned potential PET-OMat, screening of polarisation-switching paths (8 atoms, 6 paths): 24 s on 4 vCPUs (AMD EPYC).", "r²SCAN relaxation (8 atoms, 64 k-points, 20 steps): 46 s on 4 vCPUs (AMD EPYC).", "r²SCAN relaxation, 2 runs (8 atoms): 17 s (240 k-points, 10 steps) and 27 s (576 k-points, 8 steps) on 16 vCPUs (AMD EPYC).", "Together these used 16 vCPU-minutes."]}}